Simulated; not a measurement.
{"series": "The ions of IrH₄₋ₙFₙ, in the gas", "what_changes": "the number of H ligands that F replaces, n", "about": "These values are gathered from the members' own records, and the series may have further members that aren't given here. A pair of members is compared in the methods that have both. The methods disagree on it if two put it in opposite orders, each by more than any stated margin, and it's otherwise too close to tell if one is within that margin. Signs are counted likewise. A percentage is null where the mean size is within the margin. Agreement between methods doesn't show that they're right.", "quantities": [{"quantity": "the vertical ionisation energy, in eV", "methods_and_checks": ["Single points in PySCF, in a triple-zeta basis with diffuse functions (quadruple zeta for CCSD(T)), on ωB97X-D3(BJ) structures, with a shared spin–orbit shift and, unless the value is vertical, zero-point energy. A member may never have been made. The check that follows covers only the members that are marked as within it. On 24 measured vertical ionisation energies of transition metals' compounds (d⁰ and d¹⁰ halides and oxides, metallocenes and two carbonyls), ωB97M-V is off by a mean of 0.22 eV (2.3%), which passes the limit of 5% that was set beforehand, as do its trends."], "members": [{"member": "IrH2F2", "ωB97M-V": 10.28, "PBE0-D3(BJ)": 10.15, "r²SCAN-D4": 9.86, "B2GP-PLYP-D3(BJ)": 10.22, "CCSD(T)": 10.25}, {"member": "IrHF3", "note": "In ωB97M-V, IrHF3⁺ at the neutral's structure is a mixture of spins (⟨S²⟩ is 0.52, against 0.00 for a pure singlet), and no energy is corrected for that.", "ωB97M-V": 10.96, "PBE0-D3(BJ)": 10.8, "r²SCAN-D4": 10.46, "B2GP-PLYP-D3(BJ)": 10.81, "CCSD(T)": 10.84}, {"member": "IrF4", "ωB97M-V": 12.65, "PBE0-D3(BJ)": 12.33, "r²SCAN-D4": 12.05, "B2GP-PLYP-D3(BJ)": 12.35, "CCSD(T)": 12.54}], "agreement": {"margin": 0.05, "all methods": {"on_each_member's_sign": {"agree": 3, "disagree": 0}, "on_each_pair's_order": {"agree": 3, "disagree": 0}}, "PBE0-D3(BJ) against ωB97M-V": {"on_each_member's_sign": {"agree": 3, "disagree": 0}, "on_each_pair's_order": {"agree": 3, "disagree": 0}, "mean_difference": -0.203, "mean_absolute_difference_as_percent_of_the_mean_size": 1.8, "mean_absolute_difference_in_changes_between_members_as_percent_of_their_mean_size": 8.0}, "r²SCAN-D4 against ωB97M-V": {"on_each_member's_sign": {"agree": 3, "disagree": 0}, "on_each_pair's_order": {"agree": 3, "disagree": 0}, "mean_difference": -0.507, "mean_absolute_difference_as_percent_of_the_mean_size": 4.5, "mean_absolute_difference_in_changes_between_members_as_percent_of_their_mean_size": 7.6}, "B2GP-PLYP-D3(BJ) against ωB97M-V": {"on_each_member's_sign": {"agree": 3, "disagree": 0}, "on_each_pair's_order": {"agree": 3, "disagree": 0}, "mean_difference": -0.17, "mean_absolute_difference_as_percent_of_the_mean_size": 1.5, "mean_absolute_difference_in_changes_between_members_as_percent_of_their_mean_size": 10.1}, "CCSD(T) against ωB97M-V": {"on_each_member's_sign": {"agree": 3, "disagree": 0}, "on_each_pair's_order": {"agree": 3, "disagree": 0}, "mean_difference": -0.0867, "mean_absolute_difference_as_percent_of_the_mean_size": 0.8, "mean_absolute_difference_in_changes_between_members_as_percent_of_their_mean_size": 3.8}}}, {"quantity": "the adiabatic ionisation energy, in eV", "methods_and_checks": ["Single points in PySCF, in a triple-zeta basis with diffuse functions (quadruple zeta for CCSD(T)), on ωB97X-D3(BJ) structures, with a shared spin–orbit shift and, unless the value is vertical, zero-point energy. A member may never have been made. Each ion has the lowest form that any start reached. Other isomers weren't searched for, and may lie lower. The check that follows covers only the members that are marked as within it. On 23 measured adiabatic ionisation energies of transition metals' compounds (small oxides, carbonyls, Cp compounds and three monofluorides), ωB97M-V is off by a mean of 0.22 eV (2.9%), which passes the limit of 5% that was set beforehand, as do its trends."], "members": [{"member": "IrH2F2", "note": "IrH2F2⁺ has 1 stretched or broken Ir–H bond (2.80 Å) and 1 new F–H contact at a bonding distance (0.94 Å). So this value isn't comparable with an intact ion's.", "ωB97M-V": 9.42, "PBE0-D3(BJ)": 9.54, "r²SCAN-D4": 9.74, "B2GP-PLYP-D3(BJ)": 9.57, "CCSD(T)": 9.54}, {"member": "IrHF3", "ωB97M-V": 10.25, "PBE0-D3(BJ)": 10.14, "r²SCAN-D4": 9.97, "B2GP-PLYP-D3(BJ)": 10.11, "CCSD(T)": 10.18}, {"member": "IrF4", "note": "CCSD(T) is unsure, since its triples move it by 0.69 eV for this value. The quintet of IrF4⁺ lies too close to its triplet to be sure of its spin. Its own record has more doubts.", "ωB97M-V": 12.26, "PBE0-D3(BJ)": 12.02, "r²SCAN-D4": 11.61, "B2GP-PLYP-D3(BJ)": 11.9, "CCSD(T)": 12.15}], "agreement": {"margin": 0.05, "all methods": {"on_each_member's_sign": {"agree": 3, "disagree": 0}, "on_each_pair's_order": {"agree": 3, "disagree": 0}}, "PBE0-D3(BJ) against ωB97M-V": {"on_each_member's_sign": {"agree": 3, "disagree": 0}, "on_each_pair's_order": {"agree": 3, "disagree": 0}, "mean_difference": -0.0767, "mean_absolute_difference_as_percent_of_the_mean_size": 1.5, "mean_absolute_difference_in_changes_between_members_as_percent_of_their_mean_size": 12.7}, "r²SCAN-D4 against ωB97M-V": {"on_each_member's_sign": {"agree": 3, "disagree": 0}, "on_each_pair's_order": {"agree": 3, "disagree": 0}, "mean_difference": -0.203, "mean_absolute_difference_as_percent_of_the_mean_size": 3.9, "mean_absolute_difference_in_changes_between_members_as_percent_of_their_mean_size": 34.2}, "B2GP-PLYP-D3(BJ) against ωB97M-V": {"on_each_member's_sign": {"agree": 3, "disagree": 0}, "on_each_pair's_order": {"agree": 3, "disagree": 0}, "mean_difference": -0.117, "mean_absolute_difference_as_percent_of_the_mean_size": 2.0, "mean_absolute_difference_in_changes_between_members_as_percent_of_their_mean_size": 18.0}, "CCSD(T) against ωB97M-V": {"on_each_member's_sign": {"agree": 3, "disagree": 0}, "on_each_pair's_order": {"agree": 3, "disagree": 0}, "mean_difference": -0.02, "mean_absolute_difference_as_percent_of_the_mean_size": 0.9, "mean_absolute_difference_in_changes_between_members_as_percent_of_their_mean_size": 8.1}}}, {"quantity": "the adiabatic electron affinity, in eV", "methods_and_checks": ["Single points in PySCF, in a triple-zeta basis with diffuse functions (quadruple zeta for CCSD(T)), on ωB97X-D3(BJ) structures, with a shared spin–orbit shift and, unless the value is vertical, zero-point energy. A member may never have been made. Each ion has the lowest form that any start reached. Other isomers weren't searched for, and may lie lower. The check that follows covers only the members that are marked as within it. On 36 measured adiabatic electron affinities of transition metals' compounds (mostly oxides and carbonyls, with only two halides), ωB97M-V is off by a mean of 0.20 eV (9.8%), which passes the limit of 12% that was set beforehand, as do its trends."], "members": [{"member": "IrH2F2", "ωB97M-V": 2.36, "PBE0-D3(BJ)": 2.21, "r²SCAN-D4": 2.11, "B2GP-PLYP-D3(BJ)": 2.36, "CCSD(T)": 2.41}, {"member": "IrHF3", "ωB97M-V": 3.78, "PBE0-D3(BJ)": 3.66, "r²SCAN-D4": 3.61, "B2GP-PLYP-D3(BJ)": 3.76, "CCSD(T)": 3.86}, {"member": "IrF4", "ωB97M-V": 4.32, "PBE0-D3(BJ)": 4.08, "r²SCAN-D4": 3.83, "B2GP-PLYP-D3(BJ)": 4.22, "CCSD(T)": 4.31}], "agreement": {"margin": 0.05, "all methods": {"on_each_member's_sign": {"agree": 3, "disagree": 0}, "on_each_pair's_order": {"agree": 3, "disagree": 0}}, "PBE0-D3(BJ) against ωB97M-V": {"on_each_member's_sign": {"agree": 3, "disagree": 0}, "on_each_pair's_order": {"agree": 3, "disagree": 0}, "mean_difference": -0.17, "mean_absolute_difference_as_percent_of_the_mean_size": 4.9, "mean_absolute_difference_in_changes_between_members_as_percent_of_their_mean_size": 6.1}, "r²SCAN-D4 against ωB97M-V": {"on_each_member's_sign": {"agree": 3, "disagree": 0}, "on_each_pair's_order": {"agree": 3, "disagree": 0}, "mean_difference": -0.303, "mean_absolute_difference_as_percent_of_the_mean_size": 8.7, "mean_absolute_difference_in_changes_between_members_as_percent_of_their_mean_size": 16.3}, "B2GP-PLYP-D3(BJ) against ωB97M-V": {"on_each_member's_sign": {"agree": 3, "disagree": 0}, "on_each_pair's_order": {"agree": 3, "disagree": 0}, "mean_difference": -0.04, "mean_absolute_difference_as_percent_of_the_mean_size": 1.1, "mean_absolute_difference_in_changes_between_members_as_percent_of_their_mean_size": 5.1}, "CCSD(T) against ωB97M-V": {"on_each_member's_sign": {"agree": 3, "disagree": 0}, "on_each_pair's_order": {"agree": 3, "disagree": 0}, "mean_difference": 0.04, "mean_absolute_difference_as_percent_of_the_mean_size": 1.3, "mean_absolute_difference_in_changes_between_members_as_percent_of_their_mean_size": 4.6}}}, {"quantity": "the peak of the total cross section for ionisation by electrons, in Å²", "methods_and_checks": ["The binary-encounter-Bethe (BEB) model, on PySCF's Hartree–Fock orbitals with its threshold moved to DFT's ionisation energy, or on G₀W₀'s levels from ωB97X-D3(BJ). Both have core potentials beyond Ne. On 1 measured peak cross section of a transition metal's compound, BEB on Hartree–Fock's levels is off by 0.30 Å² (2.0%), but that is too few to judge."], "members": [{"member": "IrH2F2", "BEB on Hartree–Fock's levels": 7.52, "BEB on G₀W₀'s levels": 9.25}, {"member": "IrHF3", "BEB on Hartree–Fock's levels": 7.6, "BEB on G₀W₀'s levels": 9.47}, {"member": "IrF4", "BEB on Hartree–Fock's levels": 7.47, "BEB on G₀W₀'s levels": 9.57}], "agreement": {"BEB on G₀W₀'s levels against BEB on Hartree–Fock's levels": {"on_each_member's_sign": {"agree": 3, "disagree": 0}, "on_each_pair's_order": {"agree": 1, "disagree": 2}, "mean_difference": 1.9, "mean_absolute_difference_as_percent_of_the_mean_size": 25.2, "mean_absolute_difference_in_changes_between_members_as_percent_of_their_mean_size": 284.6}}}, {"quantity": "the mean static electronic polarisability, in Å³", "methods_and_checks": ["ωB97M-V without its VV10 term, in PySCF, with all electrons in x2c-TZVPPall and diffuse functions. The polarisability is the electronic part alone, from the dipole in small static fields. The check that follows covers only the members that are marked as within it. On 16 measured polarisabilities (of hydrides, halides, three metallocenes and OsO4), ωB97M-V is off by a mean of 0.31 Å³ (3.6%), which passes the limit of 6% that was set beforehand, as do its trends."], "members": [{"member": "IrH2F2", "ωB97M-V": 5.65}, {"member": "IrHF3", "ωB97M-V": 5.8}, {"member": "IrF4", "ωB97M-V": 6.23}]}]}